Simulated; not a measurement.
{"formula": "Co2VAl", "space_group": "Fm-3m", "property": "magnetic moments under pressure", "method": {"name": "r²SCAN, from cells of slightly less and more volume with the shape and atoms relaxed, at 0 K", "program": "dft", "known_error": "In our tests of r²SCAN on three strongly magnetic metals, the net moment's fall with pressure was within 12% of the measured one in two of them, but three times too small in YFe₂, and in 29 crystals whose d ln m/d ln V was 1 or more, another meta-GGA found no magnetic order in half, and typically differed by a factor of two in the rest."}, "notes": ["The remaining notes are on the crystal's structure and ground state.", "r²SCAN can give a metal moments that are too large, or that the real one lacks, and can choose the wrong order."], "values": {"log_moment_slope_with_log_volume": 0.79, "hydrostatic_bulk_modulus_GPa": 205}, "structure": {"cell": {"a": 5.72}, "sites": [["Co", "8c", 0.25, 0.25, 0.25], ["V", "4a", 0, 0, 0], ["Al", "4b", 0.5, 0.5, 0.5]], "relaxed_in": "r²SCAN", "starting_structure": "a calculated one from the Materials Project"}, "ground_state": {"method": "r²SCAN", "program": "dft", "energy_above_hull_meV_per_atom": 0, "magnetic_order": "ferromagnetic"}, "notes_on_the_results": {"notes": ["With 2% less and more volume (steps of 0.02 in ln V), and the shape and atoms relaxed, in the same magnetic order, the pressure changes by +4.29 and −3.92 GPa, which is a bulk modulus of 205 GPa.", "The integral of the spin density's size, which is 0.65 μB per atom, changes by −1.45% when squeezed and by +1.70% when stretched, so d ln m/d ln V is 0.79. The net moment doesn't change."]}, "run_times": {"this_property": ["r²SCAN relaxation in a fixed cell, 3 runs (4 atoms, 17×17×17 k-mesh, spin-polarised, 1 step): 17 to 18 s each on 16 vCPUs, summing to 53 s."]}}